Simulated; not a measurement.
{"formula": "BaCa2MnCl8", "space_group": "P2/m", "property": "refractive index and optical absorption", "method": {"name": "r²SCAN+U+rVV10 by independent particles, moved to HSE06's gap, without excitons, local fields, phonons or spin–orbit coupling", "program": "dft", "known_error": "We have no test on magnets, and in our tests on 54 other crystals with direct gaps over 1.2 eV, it missed the refractive index measured below the gap by 3% on average."}, "notes": ["In a magnet one shift for all transitions is crude, and those within an ion's own shell, which colour many such crystals, are missing.", "The onsets share the error of HSE06's gap. We have no test on such salts of divalent manganese, and in our tests on ten ionic halides without moments, to which it gave 4 to 6 eV, HSE06 was 1.1 to 2.6 eV narrower than the measured band gap.", "The remaining notes are on the crystal's structure and ground state.", "In our tests on five chlorides and bromides, the gap in r²SCAN with a U was up to 1.5 eV too narrow.", "r²SCAN+U+rVV10 can choose the wrong magnetic order, or give one to a crystal that really has none."], "caution": "The crystal's structure or ground state is in some doubt; see the notes after the results.", "values": {"refractive_index_at_long_wavelengths": 1.7, "electronic_permittivity": 2.9, "refractive_index_at_589_nm": 1.73, "refractive_index_at_589_nm_by_polarisation": {"at 41° from c": 1.72, "at 42° from a": 1.72, "along b": 1.74}, "birefringence_at_long_wavelengths": 0.026, "birefringence_at_589_nm": 0.027, "abbe_number": 43, "onset_of_direct_absorption_at_1_per_μm_eV": 6.21, "onset_above_band_gap_eV": 0.68, "onset_of_direct_absorption_at_10_per_μm_eV": 6.63, "direct_absorption_at_589_nm_per_μm": 0, "efficiency_of_an_ideal_solar_cell_0.5_μm_thick_by_direct_absorption_percent": 0.0}, "structure": {"cell": {"a": 6.24, "b": 8.432, "c": 6.401, "beta": 90.92}, "sites": [["Ba", "1a", 0, 0, 0], ["Ca", "2l", 0.5, 0.2647, 0.5], ["Mn", "1b", 0, 0.5, 0], ["Cl", "2m", 0.2686, 0, 0.6163], ["Cl", "2n", 0.2496, 0.5, 0.6692], ["Cl", "4o", 0.2424, 0.2886, 0.1539]], "relaxed_in": "r²SCAN+U+rVV10 (U = 1.7 eV on Mn)", "starting_structure": "a calculated one from the Alexandria database"}, "ground_state": {"method": "r²SCAN+U+rVV10", "program": "dft", "energy_above_hull_meV_per_atom": 68, "magnetic_order": "ferromagnetic", "kind_of_order_is_decided_in_this_method": false}, "notes_on_the_results": {"notes": ["Every transition is moved up by 0.84 eV, which makes the least direct gap 5.61 eV, as in HSE06. The band gap in HSE06 is 5.53 eV, and without a phonon or the flip of a spin nothing is absorbed between the two.", "The transition across r²SCAN+U+rVV10's least direct gap, at Γ, is forbidden or nearly so: its Kane energy 2|p|²/m is under 0.01 eV. The first transition at that point whose mean Kane energy is 1 eV or more lies 0.73 eV higher.", "Direct absorption that is under 1 per μm, but can still matter in a thick piece, begins at the least direct gap of 5.61 eV.", "Some polarisation reaches 1 per μm at 6.19 eV, and at 6.29 eV all of them do, a spread of 0.10 eV. The first polarisation lies at 3° from a and the last along b, 90° apart.", "Up to 13 eV, the mean ε₂, smoothed by 0.1 eV, has peaks of 4.1 at 8.4 eV and 4.4 at 9.7 eV.", "The remaining notes are on the crystal's structure and ground state.", "The magnetic order is undecided, since the lowest states are too close to rank with confidence.", "The gap depends on the order: in r²SCAN+U+rVV10 and on the same k-points, another state, with opposed spins and no net moment, has a gap that is 0.15 eV wider."]}, "run_times": {"this_property": ["HSE06 single point with band energies (12 atoms, 20 k-points, bands at 6 k-points, spin-polarised): 27 s on 16 vCPUs (Intel Xeon).", "r²SCAN+U+rVV10 single point with independent-particle optics (12 atoms, 108 k-points, 134 bands, k·p interpolation between the k-points, spin-polarised): 83 s on 16 vCPUs (Intel Xeon).", "r²SCAN+U+rVV10 single point with independent-particle optics (12 atoms, 108 k-points, 1 k-point for the optics, 54 empty bands, spin-polarised): 43 s on 16 vCPUs (Intel Xeon).", "Together these used 41 vCPU-minutes."]}}